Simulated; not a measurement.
{"formula": "Sr2SnS3F2", "space_group": "Pnma", "property": "an insulator's quasiparticle gap, as photoemission measures it", "method": {"name": "G₀W₀, starting from the crystal as relaxed in r²SCAN", "program": "dft", "settings": {"start": "r²SCAN"}, "as_run": ["G₀W₀ from r²SCAN, by the DFT code, on the structure that r²SCAN relaxed in the DFT code, with the screening's full dependence on frequency and without spin–orbit coupling or phonons."], "by_quantity": ["band gap, least direct gap: G₀W₀ from r²SCAN"], "in_general": "One step of many-body perturbation theory corrects a starting functional's band edges for screened exchange and correlation. Excitons, phonons and spin–orbit coupling, which usually lower absorption edges, are left out. Started from r²SCAN it averaged 0.1 eV above 24 simple solids' measured gaps, and started from HSE06 0.3, scattering by 0.2. From r²SCAN, shallow filled d levels left gaps too narrow, by 1.4 eV in CuCl and 0.5 in ZnO, probably partly because our basis is incomplete. The DFT code calculates the quasiparticle levels. Our own scripts extrapolate them in plane waves and k-points, interpolate the corrections onto the crystal's denser bands, and for heavy atoms may estimate spin–orbit coupling from its effect in r²SCAN."}, "notes": ["G₀W₀ from r²SCAN, by the DFT code, on the structure that r²SCAN relaxed in the DFT code, with the screening's full dependence on frequency and without spin–orbit coupling or phonons."], "structure": {"cell": {"a": 5.967, "b": 18.898, "c": 5.975}, "sites": [["Sr", "8d", 0.2469, 0.073, -0.0024], ["Sn", "4c", 0.343, 0.25, 0.5727], ["S", "4c", 0.2511, 0.25, -0.0238], ["S", "8d", 0.2571, 0.6326, -0.0137], ["F", "8d", 0.0008, 0.4997, 0.2525]], "relaxed_in": "r²SCAN", "starting_structure": "a measured one from the Crystallography Open Database"}, "values": {"band_gap_by_G₀W₀_from_r²SCAN_in_eV": 3.94, "least_direct_gap_by_G₀W₀_from_r²SCAN_in_eV": 3.94, "excess_of_the_least_direct_gap_over_the_band_gap_by_G₀W₀_from_r²SCAN_in_eV": 0}, "notes_on_the_results": {"notes": ["Band gap by G₀W₀: 3.94 eV, direct, at Γ.", "In r²SCAN, G₀W₀'s two edge states lie 2.53 eV apart. With bare exact exchange in place of r²SCAN's exchange and correlation they would lie 9.5 eV apart, so screening takes back 5.5 eV. The quasiparticles' weights Z are 0.77 at the top and 0.80 at the bottom.", "Convergence: 9 k-points, with the screening and the empty bands cut off at 100 eV, give an unconverged 3.90 eV. Extrapolating the mesh, from 4 and 9 points, changes that by −0.02 eV. Extrapolating the basis, by runs with harder PAW files and cutoffs of up to 260 eV on a coarser mesh, and by a remainder that is fitted to higher cutoffs in small cells, changes it by +0.05 eV. The numerical error is about ±0.06 eV, mostly from the basis.", "Spin–orbit coupling changes r²SCAN's gap by under 0.02 eV."], "on_the_method": {"caveats": ["The numerical error is about ±0.06 eV, mostly from the basis."], "uncertainty_of_the_calculation": {"band gap": "0.06 eV"}}}, "run_times": {"this_calculation": ["G₀W₀@r²SCAN quasiparticle energies with their ground state, 3 runs (32 atoms): from 28 s (4 k-points, 1,662 bands, 100 eV screening cutoff) to 39 s (9 k-points, 1,662 bands, 100 eV screening cutoff) on 16 vCPUs (AMD EPYC), summing to 99 s.", "G₀W₀@r²SCAN quasiparticle energies with their ground state (32 atoms, 2 k-points, 1,662 bands, 100 eV screening cutoff): 51 s on 4 vCPUs (AMD EPYC).", "G₀W₀@r²SCAN quasiparticle energies with their ground state, 2 runs (32 atoms, 2 k-points): 42 s (3,391 bands, 165 eV screening cutoff) and 3.8 min (6,562 bands, 260 eV screening cutoff) on 60 vCPUs (AMD EPYC).", "r²SCAN single point with band energies (32 atoms, 16 k-points, bands at 4 k-points): 23 s on 4 vCPUs (AMD EPYC).", "r²SCAN+SOC single point with band energies (32 atoms, 16 k-points, with a search for the band edges over many further k-points): 39 s on 16 vCPUs (AMD EPYC).", "Together these used 5.2 vCPU-hours."]}}